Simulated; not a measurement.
{"material": "amorphous SiO₂/largely crystalline HfO₂ with an oxide layer of 50% Sm and 50% Te", "family": "dipole layers between amorphous silica and largely crystalline hafnia", "design": {"dopant": "Sm", "codopant": "Te", "share": 50}, "added_cations_1e14_per_cm2": {"Sm": 3.63, "Te": 3.63}, "method": "Learned potentials made this structure. NEP89 quenched the two films, and PET-MAD relaxed them, and then, with every mass set to 25 u, melted the middle of the stack at 5000 K, held it at 3200 K for 4.5 ps, cooled it to 1400 K in 9 ps and then to 100 K, and relaxed it. r²SCAN in our DFT code at 500 eV (PAW, Γ point, dipole correction) then relaxed it for up to 12 steps, towards 0.12 eV/Å. Atoms tagged 0 stayed where the potentials put them, and those tagged 2 moved as one body. The undoped stacks' and crystalline oxides' values were calculated beforehand in our DFT code, with the same PAW files. A threshold shift is the vacuum step of a blank, which is the same stack with a layer of HfO₂, less this stack's. The learned potential is poor for open 4f shells, so it melted Y in place of Sm, and only the DFT relaxation tells the two apart. There Sm is trivalent, with its 4f electrons held in the core, so their levels are left out of the gap.", "check_against_measurements": "This method missed its check: for six elements, differences between mean shifts were 0.32 V off, where 0.25 was allowed and predicting no change gives 0.44. That supports a large change's direction, and not its size. The other quantities are unchecked. No measured shift was compared for Sm. No measured shift was compared for Te.", "limits": "There is no silicon channel, gate metal or fixed charge, and the layer was put at the interface by hand. The potentials have no explicit long-range electrostatics. PET-MAD's energies favour large dipoles more than r²SCAN's do, so it probably exaggerates differences between layers. The slab's free faces can set its gap. The melt's height is fixed by an assumed volume for each oxide, which the added thickness mostly repeats.", "note": "This is one small glass. Its step scatters from glass to glass by 0.6 to 1.2 V, depending on the layer, so only the mean of many is a prediction. A state's shares are as our DFT code divides it among the atoms, and another division would give other shares.", "caution": "Some of these results are doubtful; see the notes after them.", "zero_of_the_shifts": "The blank only adds HfO₂ to HfO₂, which should shift nothing, yet its vacuum step lies 0.26 ± 0.05 V from that of the stack with no layer, for an unknown cause. So the zero of these shifts is unsure by about that much, and those from the blank were mostly more negative than the measured ones.", "threshold_shift_of_all_cells_V": {"mean": -0.492, "standard_error": 0.078, "cells": 128, "mean_from_the_stack_with_no_layer": -0.228}, "r2SCAN": {"vacuum_step_hafnia_less_silica_eV": -1.785, "slab_gap_eV": 3.398, "highest_filled_state_shares": {"O": 0.96, "Si": 0.03, "Hf": 0.0, "Sm": 0.01, "Te": 0.0}, "lowest_empty_state_shares": {"O": 0.48, "Si": 0.03, "Hf": 0.0, "Sm": 0.01, "Te": 0.48}, "threshold_shift_V": -0.07, "largest_force_left_eV_per_angstrom": 0.047, "dopants": {"Sm": {"effective_coordination_number": 4.62, "oxygen_bond_angstrom": 2.278, "share_of_its_oxygens_on_Si": 0.47, "share_of_its_oxygens_on_Hf": 0.42}, "Te": {"effective_coordination_number": 3.24, "oxygen_bond_angstrom": 1.928, "share_of_its_oxygens_on_Si": 0.42, "share_of_its_oxygens_on_Hf": 0.17}}, "Si_O_Si_bridges": 40, "oxygens_on_one_Si": 16, "O_O_bonds": 0}, "structure_from_the_learned_potentials": {"cell_angstrom": [10.5, 10.5, 30.0], "elements": "O O O O O O O O O O Si O O Si O Si O Si Si Si O O Si O Si Si O O O O O O O O O Si Si Si Si O O O O Si Si Si Si O O O O O O Si O Si Si Si O Si Si O O O Si O O O O O O O Hf O O Hf O O O Hf Hf O Hf O Hf Hf Hf Hf O Hf O O Hf O O O Hf Hf Hf O O O O O O O O O O O O Hf Hf O Hf Hf O O O Hf O O Hf O O O O O Hf O O O O O O Hf O O Hf O O O O Hf Sm Sm O O O O Te O O O Te O O O Te O O O Sm Sm Te O", "tags": "0000001010011001100101110011100000010111111100110101001010111010101111111112112222111122112121221122222111122212112212111111212121221221221122221111111111111111111111", "positions_angstrom": [[5.554, 1.892, 6.381], [6.562, 4.452, 5.873], [10.26, 9.547, 7.818], [0.335, 1.472, 8.937], [4.855, 10.169, 7.745], [3.696, 0.195, 5.405], [5.204, 8.279, 13.328], [0.95, 10.071, 5.491], [2.499, 10.184, 13.208], [6.982, 8.707, 7.846], [5.445, 3.518, 6.675], [8.38, 5.573, 12.733], [7.169, 6.87, 14.995], [2.313, 3.588, 6.309], [0.058, 5.784, 8.084], [3.654, 6.72, 9.668], [3.02, 3.987, 11.753], [0.138, 5.9, 6.469], [1.889, 1.726, 8.541], [1.748, 6.181, 14.264], [4.656, 7.613, 8.65], [2.026, 6.986, 9.473], [3.241, 9.177, 17.23], [7.966, 3.473, 9.511], [2.177, 0.62, 5.865], [10.296, 10.442, 9.147], [6.491, 1.578, 10.387], [6.924, 10.371, 12.318], [0.716, 2.657, 12.336], [8.821, 9.131, 5.788], [3.919, 3.954, 6.217], [5.776, 3.847, 8.265], [0.394, 7.495, 6.12], [2.238, 0.575, 7.473], [6.264, 9.827, 5.605], [5.891, 0.297, 11.183], [7.304, 8.705, 6.233], [4.921, 0.853, 16.009], [0.721, 5.968, 9.537], [6.364, 0.08, 16.134], [8.756, 0.622, 9.555], [6.792, 5.678, 10.371], [4.046, 7.132, 11.182], [2.744, 3.907, 10.162], [7.601, 5.665, 6.315], [6.919, 4.729, 9.069], [2.043, 3.38, 12.896], [0.627, 7.292, 13.785], [7.612, 5.646, 7.937], [3.74, 5.073, 9.504], [9.173, 5.46, 5.868], [2.952, 2.271, 13.631], [2.057, 3.175, 7.856], [10.387, 9.056, 6.276], [4.453, 0.746, 11.819], [5.102, 0.3, 6.261], [4.438, 7.033, 12.749], [5.566, 8.991, 8.611], [1.232, 4.52, 10.02], [3.622, 0.818, 13.219], [8.068, 1.975, 10.245], [7.103, 7.134, 5.778], [3.124, 6.716, 13.623], [1.957, 2.213, 5.442], [9.839, 1.976, 12.881], [1.336, 4.87, 5.959], [5.711, 9.538, 10.118], [0.417, 9.668, 10.39], [4.844, 0.804, 14.362], [10.036, 6.485, 10.57], [2.789, 2.266, 9.836], [8.735, 2.27, 11.728], [4.771, 2.848, 18.894], [1.294, 1.591, 20.892], [8.37, 6.817, 20.979], [1.33, 7.153, 23.063], [3.01, 6.904, 19.014], [8.319, 4.336, 20.714], [8.33, 5.788, 24.539], [10.081, 4.488, 24.168], [4.833, 1.904, 23.066], [4.833, 5.785, 24.535], [10.094, 5.431, 20.446], [8.343, 1.632, 20.941], [1.213, 2.801, 19.011], [8.298, 8.048, 19.43], [6.579, 9.737, 24.165], [6.583, 4.492, 24.166], [9.988, 4.093, 18.81], [6.623, 0.217, 20.483], [6.579, 8.264, 22.773], [1.38, 4.286, 20.455], [1.33, 1.902, 23.067], [1.262, 6.833, 20.887], [1.329, 8.593, 24.588], [8.328, 0.535, 24.542], [4.973, 8.121, 19.291], [10.072, 0.21, 20.487], [10.078, 9.739, 24.166], [3.081, 3.014, 22.782], [10.081, 3.014, 22.78], [8.327, 8.594, 24.585], [4.834, 3.344, 24.592], [10.0, 6.851, 18.945], [1.339, 9.588, 20.41], [4.823, 6.836, 20.905], [3.259, 4.257, 18.526], [4.827, 0.535, 24.538], [10.081, 8.264, 22.776], [3.08, 8.266, 22.776], [2.957, 1.704, 18.972], [8.33, 7.152, 23.061], [3.071, 5.456, 20.449], [0.923, 2.741, 16.861], [4.83, 7.153, 23.061], [3.082, 4.488, 24.168], [3.452, 9.567, 18.825], [1.331, 5.784, 24.536], [6.73, 9.287, 18.831], [6.51, 5.341, 20.471], [4.745, 4.298, 20.594], [4.392, 8.003, 17.15], [1.134, 8.082, 19.091], [4.902, 2.154, 16.965], [8.331, 3.345, 24.592], [6.606, 6.78, 19.027], [10.078, 5.736, 22.58], [9.496, 2.715, 14.375], [8.331, 1.902, 23.068], [4.894, 1.612, 20.702], [1.33, 3.342, 24.595], [3.073, 0.486, 22.581], [10.04, 1.527, 18.977], [3.08, 5.737, 22.582], [10.076, 0.486, 22.582], [3.116, 0.332, 20.446], [4.83, 8.593, 24.589], [6.578, 0.487, 22.582], [8.323, 2.894, 19.242], [4.917, 9.562, 20.741], [1.327, 0.534, 24.54], [6.582, 5.737, 22.578], [6.583, 3.015, 22.778], [3.079, 9.74, 24.166], [8.168, 0.173, 17.289], [3.555, 5.882, 16.963], [9.762, 9.38, 18.768], [8.788, 8.322, 13.298], [8.325, 9.542, 20.84], [8.649, 8.964, 15.853], [9.192, 7.391, 14.878], [3.597, 10.447, 16.352], [1.503, 4.628, 13.798], [1.723, 8.639, 17.23], [8.226, 6.723, 11.317], [6.957, 1.341, 18.825], [1.804, 6.074, 15.863], [5.096, 5.165, 15.646], [6.467, 5.164, 14.39], [5.453, 5.709, 12.891], [8.568, 2.445, 16.972], [6.564, 3.934, 18.885], [6.754, 9.432, 14.126], [0.657, 9.363, 12.517], [9.889, 3.499, 16.091], [9.99, 0.438, 13.237]]}, "structure_after_r2SCAN": {"cell_angstrom": [10.5, 10.5, 30.0], "elements": "O O O O O O O O O O Si O O Si O Si O Si Si Si O O Si O Si Si O O O O O O O O O Si Si Si Si O O O O Si Si Si Si O O O O O O Si O Si Si Si O Si Si O O O Si O O O O O O O Hf O O Hf O O O Hf Hf O Hf O Hf Hf Hf Hf O Hf O O Hf O O O Hf Hf Hf O O O O O O O O O O O O Hf Hf O Hf Hf O O O Hf O O Hf O O O O O Hf O O O O O O Hf O O Hf O O O O Hf Sm Sm O O O O Te O O O Te O O O Te O O O Sm Sm Te O", "tags": "0000001010011001100101110011100000010111111100110101001010111010101111111112112222111122112121221122222111122212112212111111212121221221221122221111111111111111111111", "positions_angstrom": [[5.554, 1.892, 6.381], [6.562, 4.452, 5.873], [10.26, 9.547, 7.818], [0.335, 1.472, 8.937], [4.855, 10.169, 7.745], [3.696, 0.195, 5.405], [5.287, 8.023, 13.177], [0.95, 10.071, 5.491], [2.636, 10.053, 13.225], [6.982, 8.707, 7.846], [5.445, 3.518, 6.675], [8.488, 5.45, 12.445], [7.26, 6.425, 14.636], [2.313, 3.588, 6.309], [0.058, 5.784, 8.084], [3.659, 6.688, 9.623], [3.117, 3.843, 11.696], [0.138, 5.9, 6.469], [1.889, 1.726, 8.541], [1.86, 5.86, 14.25], [4.656, 7.613, 8.65], [2.063, 6.981, 9.348], [3.574, 8.524, 17.017], [7.986, 3.484, 9.53], [2.177, 0.62, 5.865], [10.296, 10.442, 9.147], [6.535, 1.585, 10.392], [7.053, 10.295, 12.208], [0.884, 2.306, 12.254], [8.821, 9.131, 5.788], [3.919, 3.954, 6.217], [5.776, 3.847, 8.265], [0.394, 7.495, 6.12], [2.238, 0.575, 7.473], [6.264, 9.827, 5.605], [5.968, 0.264, 11.143], [7.304, 8.705, 6.233], [5.183, 0.352, 15.884], [0.781, 5.966, 9.498], [6.642, -0.389, 15.956], [8.759, 0.605, 9.53], [6.78, 5.717, 10.326], [3.878, 7.007, 11.2], [2.796, 3.875, 10.114], [7.601, 5.665, 6.315], [6.919, 4.729, 9.069], [2.153, 3.149, 12.795], [0.8, 7.04, 13.805], [7.612, 5.646, 7.937], [3.772, 5.046, 9.453], [9.173, 5.46, 5.868], [3.113, 2.144, 13.616], [2.057, 3.175, 7.856], [10.387, 9.056, 6.276], [4.533, 0.686, 11.782], [5.102, 0.3, 6.261], [4.471, 6.772, 12.689], [5.566, 8.991, 8.611], [1.293, 4.534, 10.041], [3.761, 0.679, 13.206], [8.11, 1.971, 10.229], [7.103, 7.134, 5.778], [3.304, 6.399, 13.768], [1.957, 2.213, 5.442], [9.936, 1.795, 12.823], [1.336, 4.87, 5.959], [5.743, 9.511, 10.107], [0.462, 9.666, 10.359], [5.015, 0.573, 14.285], [10.166, 6.564, 10.553], [2.828, 2.23, 9.798], [8.839, 2.204, 11.699], [5.014, 2.136, 18.812], [1.542, 0.814, 20.686], [8.631, 6.062, 20.758], [1.603, 6.358, 22.85], [3.274, 6.204, 18.799], [8.585, 3.585, 20.536], [8.602, 4.993, 24.326], [10.353, 3.694, 23.955], [5.105, 1.109, 22.853], [5.105, 4.99, 24.322], [10.355, 4.691, 20.244], [8.637, 0.859, 20.733], [1.5, 2.087, 18.811], [8.568, 7.299, 19.208], [6.851, 8.942, 23.952], [6.855, 3.697, 23.953], [10.244, 3.361, 18.638], [6.898, -0.556, 20.266], [6.851, 7.47, 22.56], [1.628, 3.529, 20.283], [1.602, 1.108, 22.855], [1.525, 6.078, 20.667], [1.601, 7.798, 24.376], [8.6, -0.26, 24.33], [5.256, 7.382, 19.066], [10.362, -0.541, 20.261], [10.35, 8.944, 23.953], [3.354, 2.219, 22.569], [10.353, 2.22, 22.567], [8.6, 7.799, 24.372], [5.106, 2.55, 24.38], [10.264, 6.089, 18.718], [1.643, 8.824, 20.146], [5.088, 6.077, 20.681], [3.46, 3.529, 18.399], [5.099, -0.26, 24.325], [10.353, 7.469, 22.563], [3.352, 7.471, 22.563], [3.219, 0.973, 18.811], [8.602, 6.358, 22.848], [3.314, 4.734, 20.228], [1.176, 2.216, 16.675], [5.102, 6.358, 22.849], [3.354, 3.694, 23.955], [3.844, 8.908, 18.598], [1.603, 4.989, 24.324], [7.006, 8.542, 18.622], [6.777, 4.606, 20.266], [4.996, 3.562, 20.429], [4.666, 7.297, 16.932], [1.394, 7.336, 18.821], [5.116, 1.61, 16.871], [8.603, 2.551, 24.38], [6.88, 6.027, 18.808], [10.35, 4.941, 22.368], [9.689, 2.626, 14.274], [8.603, 1.107, 22.855], [5.167, 0.844, 20.535], [1.602, 2.547, 24.383], [3.345, -0.308, 22.369], [10.309, 0.771, 18.731], [3.353, 4.943, 22.369], [10.348, -0.309, 22.37], [3.392, -0.439, 20.239], [5.102, 7.798, 24.376], [6.85, -0.308, 22.369], [8.571, 2.16, 19.067], [5.202, 8.784, 20.557], [1.6, -0.261, 24.327], [6.854, 4.942, 22.366], [6.855, 2.22, 22.566], [3.351, 8.945, 23.954], [8.584, -0.477, 17.059], [3.792, 5.112, 16.686], [10.058, 8.62, 18.562], [8.994, 7.941, 13.005], [8.609, 8.776, 20.618], [8.971, 8.304, 15.567], [9.313, 6.766, 14.491], [3.956, 9.801, 16.16], [1.518, 4.4, 13.62], [2.034, 8.059, 17.049], [8.319, 6.75, 11.15], [7.22, 0.614, 18.646], [1.861, 5.549, 15.827], [5.407, 4.527, 15.331], [6.612, 4.736, 13.95], [5.438, 5.426, 12.66], [8.836, 1.884, 16.817], [6.819, 3.201, 18.734], [6.996, 9.071, 13.912], [0.777, 9.194, 12.476], [10.114, 3.088, 16.092], [9.963, 0.253, 13.239]]}, "notes_on_the_results": {"known_limit": "Where our DFT code holds a lanthanide's 4f shell in the core, it uses pslibrary's PAW files with an added f projector. That projector was set by agreement with VASP, so a repeat in VASP isn't wholly independent. "}, "run_times": ["melt and quench of 2 cells with the learned potential PET-MAD, 64 runs (166 atoms): 2,149 to 7,914 s each on 4 vCPUs (AMD EPYC, Intel Xeon).", "r²SCAN relaxation in our DFT code, 128 runs (166 atoms): 129 to 959 s each on 16 vCPUs (AMD EPYC, Intel Xeon).", "HSE06 single point in our DFT code, 4 runs (166 atoms): 522 to 1,186 s each on 16 vCPUs (AMD EPYC, Intel Xeon)."]}